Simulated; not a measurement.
{"formula": "Fe4Sb3", "space_group": "C2/m", "property": "plasma frequency and Fermi velocity", "method": {"name": "r²SCAN", "program": "The DFT code and BoltzTraP2 26.3.1", "known_error": "In our tests on 28 metals, its plasma frequencies missed the measured ones by 13% in the median and were mostly too high, most of all in the magnets Fe and FeSn, at 1.7 and 2.6 times the measured."}, "notes": ["BoltzTraP2 interpolated the bands from 5305 irreducible k-points. The sums over the Fermi surface are at 300 K, without spin–orbit coupling. The plasma frequency is Drude's, unscreened. All electrons are taken to have one mean free path λ, which isn't calculated. Correlations that make electrons heavier are left out.", "These are the figures of the magnetic order that is given, and can change much with that order.", "The remaining notes are on the crystal's structure and ground state.", "r²SCAN puts the magnetic metals Cr, Fe and Co too low in energy beside many of their compounds, so one that has been made can seem unstable, most of all where that element is among its competing phases.", "r²SCAN can give a metal moments that are too large, or that the real one lacks, and can choose the wrong order."], "caution": "The crystal's structure or ground state is in some doubt; see the notes after the results.", "structure": {"cell": {"a": 12.695, "b": 4.01, "c": 10.292, "beta": 108.14}, "sites": [["Fe", "2a", 0, 0, 0], ["Fe", "2c", 0, 0, 0.5], ["Fe", "4i", 0.2071, 0, 0.1564], ["Fe", "4i", 0.396, 0, 0.5396], ["Fe", "4i", 0.4125, 0, 0.3127], ["Sb", "4i", 0.0441, 0, 0.2646], ["Sb", "4i", 0.2223, 0, 0.6516], ["Sb", "4i", 0.3639, 0, 0.031]], "relaxed_in": "r²SCAN", "starting_structure": "a guess, made by putting other elements into a known structure and scaling its cell"}, "values": {"plasma_frequency_eV": 3.68, "rms_fermi_velocity_1e5_m_per_s": 4.55, "resistivity_times_mean_free_path_1e-16_ohm_m2": 20.6, "lowest_plasma_frequency_eV": 2.93, "highest_plasma_frequency_eV": 4.17, "resistivity_times_mean_free_path_along_best_axis_1e-16_ohm_m2": 17.4, "resistivity_times_mean_free_path_along_worst_axis_1e-16_ohm_m2": 30.4, "spin_polarisation_of_current_percent": 79}, "ground_state": {"method": "r²SCAN", "program": "dft", "energy_above_hull_meV_per_atom": 102, "magnetic_order": "ferromagnetic"}, "notes_on_the_results": {"notes": ["The plasma frequency is 4.17 eV along b, 3.83 at 12° from [101] and 2.93 along [10−1], with a root mean square of 3.68.", "The resistivity times λ is 17.4 × 10⁻¹⁶ Ω m² along b, 18.1 at 6° from [101] and 30.4 at 7° from [10−1], with a harmonic mean of 20.6.", "The mean plasma frequency is 3.49 eV for the majority spin and 1.19 eV for the minority spin, which add in squares. In these sums the two spins have 0.18 and 0.27 states per eV and atom, with root-mean-square velocities of 6.80 and 1.89 × 10⁵ m/s. With one relaxation time, the current's spin polarisation is 79%, in favour of the majority spin.", "The remaining notes are on the crystal's structure and ground state.", "The crystal's relaxation moved far from the starting structure."]}, "run_times": {"this_property": ["r²SCAN single point with band energies, 28 runs (14 atoms, 400 k-points, spin-polarised): from 71 s (bands at 379 k-points) to 4.0 min (bands at 320 k-points) on 16 vCPUs, summing to 67 min.", "BoltzTraP2, band interpolation and Boltzmann transport, 4 runs (14 atoms, 17 bands): from 7 s (111 irreducible k-points) to 32 s (2,018 irreducible k-points) on 4 vCPUs (AMD EPYC), summing to 58 s.", "BoltzTraP2, band interpolation and Boltzmann transport (14 atoms, 17 bands, 5,305 irreducible k-points): 1.7 min on 32 vCPUs (AMD EPYC).", "Together these used 19 vCPU-hours."]}}